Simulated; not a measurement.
{"film": "borosilicate glass with four B to 15 Si", "guest": "Tl", "charge": "+1", "method": "Plane-wave PAW DFT in our DFT code, at Γ, in fixed periodic cells with one added atom of the guest. Many starts were proposed by a learned potential, and r²SCAN found every structure here, with a cutoff of 330 eV, coarse grids and a held total spin. Energies are single points at those structures, with a free spin and the program's search for lower electronic states, in r²SCAN, r²SCAN+rVV10 and PBEsol at 570 eV, and in HSE06 and DD-PBE0 at 510 eV. (The cutoffs are smooth, and the program's warnings quote their upper ends, 10% higher.) Another method may prefer another site, spin or path than r²SCAN's. DD-PBE0 is PBE0 with 1/ε∞ of exact exchange, here 0.47. A full shell with a wide gap was tested for a magnetic state only in r²SCAN. There is no spin–orbit coupling, and no thermal or zero-point term. A cell's highest filled and lowest empty Kohn–Sham levels are given where they lie at the guest, shifted for its images, which can put them outside the gap.", "cells": "The film is modelled by 5 periodic cells, with no surface, which were chosen from 12 for a low energy and a wide gap. Each was built from chosen groups, with no dangling bond, by Wooten, Winer and Weaire's bond switching on our own rough springs, at a chosen 2.12 g/cm³, so its chemistry is assumed, and a deposited film has more defects. The learned potential PET-MAD-S 1.6 then relaxed each, with or without a brief anneal, and kept whichever of 40 or more local disturbances lowered it, and r²SCAN+rVV10 relaxed it to zero stress. This record uses 2 of them.", "check_against_measurements": "This film and charge haven't been checked. In the method's main check, which it missed, singly charged ions' barriers in SiO₂ and As₂Se₃ were about a quarter too low. Six looser comparisons were from 56% too low to 31% too high, and four disputed or doubtful measurements were missed by factors of 2 to 9.", "known_errors": "Cells' barriers scatter by a median 21% of their mean. A missed chain leaves a barrier too high, and a missed site too low. Searched twice as hard from another seed, 11 barriers under 2.8 eV moved by a mean of 7% (37% at worst). Higher ones are usually too high: 11 moved by a mean of 12% (39% at worst), mostly downwards. The RPA, at r²SCAN's structures, differed from 113 full shells' barriers by a mean of 4%, and VASP's r²SCAN from 14 barriers by 1%. In cells four times as large, 9 barriers at charge +1 moved by a mean of 1.4%, and 3 other saddles weren't found again. Real films have rarer and deeper traps, and other defects, than a few small cells do.", "film_alone": {"atoms_in_a_cell": {"Si": 30, "B": 8, "O": 72}, "density_g_per_cm3": 2.11, "r²SCAN_permittivity_at_Γ_as_a_median_of_three_cells": {"static": 3.62, "optical": 2.11}, "gap_at_Γ_eV": {"r²SCAN": 6.36, "r²SCAN+rVV10": 6.22, "PBEsol": 5.68, "HSE06": 7.48, "DD-PBE0": 10.54}}, "definitions": "A cell's barrier is the highest top on the lowest chain of hops found that takes the guest from its lowest site to a site at least 10 Å away, and counts from the lowest site. The search, in r²SCAN, pulled the guest from the low sites in many directions, ran elastic bands between some of them, converged the saddles that mattered, and relaxed to both sides of each. The other methods were run only at the first site and r²SCAN's one or two highest tops, so they can miss their own highest. It's that atom's own barrier, with no field and no other defect. The charge is the whole cell's, and the barrier has no correction for its images. The film's strain energy is that of its atoms as they stand, with the guest taken away, over the untouched film. Its lasting change compares the last site with the first, each emptied and relaxed. Two of the film's atoms count as bonded up to 0.33 Å over their covalent radii's sum, unless both are Si, Ge, B or P and they share two or more N, O or C neighbours. A bond is listed as broken or made only if their distance also changes by over 0.5 Å, and a metal's contacts with metals, Si or Ge aren't listed.", "this_charge's_mean_energy_over_the_stablest_at_mid-gap_eV": {"r²SCAN": 0.0, "HSE06": 0.0}, "mean_barrier_eV": {"r²SCAN": 0.85, "r²SCAN+rVV10": 0.84, "PBEsol": 0.75, "HSE06": 0.88, "DD-PBE0": 0.86}, "methods_spread_percent_of_r²SCAN's": 15, "methods_agree_on_the_cells'_order": true, "rates": {"about": "log₁₀ of the rate a second of such a move, from each method's mean barrier, with an assumed prefactor of 10¹³ a second, no field, and the film and the charge unchanged. An error of 0.2 eV is 1.5 powers of ten at 400 °C.", "100 °C": {"r²SCAN": 1.5, "r²SCAN+rVV10": 1.7, "PBEsol": 2.9, "HSE06": 1.1, "DD-PBE0": 1.4, "r²SCAN's_slowest_and_fastest_cells": [-6.0, 8.9]}, "400 °C": {"r²SCAN": 6.6, "r²SCAN+rVV10": 6.7, "PBEsol": 7.4, "HSE06": 6.4, "DD-PBE0": 6.6, "r²SCAN's_slowest_and_fastest_cells": [2.5, 10.7]}}, "by_cell": {"cell 1": {"search": "145 pulls and 4 bands met 14 sites and 5 converged saddles, in 3,942 force calls, until nothing was left to try.", "barrier_eV": {"r²SCAN": 0.3, "r²SCAN+rVV10": 0.3, "PBEsol": 0.29, "HSE06": 0.27, "DD-PBE0": 0.27}, "r²SCAN": {"lowest_site": {"film's_bonds_changed": "none", "neighbours_Å": "none (the nearest is O at 2.76)", "guest's_Bader_charge_e": 0.88, "cell's_moment_μB": 0, "lowest_empty_level": {"over_the_film's_valence_edge_eV": 4.85, "share_on_the_guest": 0.58}, "film's_strain_energy_eV": 0.25, "atoms_within_3.6_Å_of_the_guest_xyz": "O 0.74 -2.62 0.49; O -0.88 2.64 0.98; O -2.72 1.23 -0.31; O 2.31 0.95 1.71; O -0.40 1.73 -2.53; O 2.10 1.46 -1.96; O -3.03 -1.25 -0.12; O 2.76 -1.58 1.11; B 2.10 -2.68 0.67; Si -2.16 2.72 -0.03; Si 1.02 1.18 -3.12; O 0.96 -0.41 -3.36"}, "highest_top": {"distance_from_the_lowest_site_Å": 10.4, "film's_bonds_changed_since_then": "none", "neighbours_Å": "O 2.63", "guest's_Bader_charge_e": 0.88, "cell's_moment_μB": 0, "lowest_empty_level": {"over_the_film's_valence_edge_eV": 4.44, "share_on_the_guest": 0.62}, "film's_strain_energy_eV": 0.25, "atoms_within_3.6_Å_of_the_guest_xyz": "O -0.24 2.61 -0.04; O 1.03 -2.71 -0.81; O -1.67 -0.31 -2.51; O 0.13 -2.55 1.65; O -1.60 -2.76 -0.25; Si -0.12 -3.24 0.22; O 1.32 2.17 2.05; B -0.75 -1.05 -3.24; O -3.40 -0.84 0.06; Si 0.23 3.19 1.44; O 3.26 -1.44 -0.30"}, "hops": [{"top_eV": 0.08, "neighbours_at_the_top_Å": "none (the nearest is O at 2.73)", "next_site_eV": 0.03, "neighbours_there_Å": "none (the nearest is O at 2.90)", "guest_moves_Å": 1.8, "film's_largest_move_Å": 0.1}, {"top_eV": 0.24, "neighbours_at_the_top_Å": "none (the nearest is O at 2.88)", "next_site_eV": 0.09, "neighbours_there_Å": "none (the nearest is O at 2.78)", "guest_moves_Å": 3.9, "film's_largest_move_Å": 0.2}, {"top_eV": 0.17, "top_is": "the highest point of a pull or a band, as no saddle converged", "neighbours_at_the_top_Å": "none (the nearest is O at 2.83)", "next_site_eV": 0.11, "neighbours_there_Å": "none (the nearest is O at 2.86)", "guest_moves_Å": 2.4, "film's_largest_move_Å": 0.2}, {"top_eV": 0.3, "neighbours_at_the_top_Å": "O 2.63", "next_site_eV": 0.15, "neighbours_there_Å": "none (the nearest is O at 2.91)", "guest_moves_Å": 5.1, "film's_largest_move_Å": 0.3, "lesser_sites_passed": 1}], "film's_bonds_changed_at_the_end": "none", "lasting_change_in_the_film_eV": 0.0}}, "cell 2": {"search": "74 pulls and 3 bands met 14 sites and 7 converged saddles, in 3,341 force calls, until nothing was left to try.", "barrier_eV": {"r²SCAN": 1.4, "r²SCAN+rVV10": 1.37, "PBEsol": 1.2, "HSE06": 1.49, "DD-PBE0": 1.44}, "r²SCAN": {"lowest_site": {"film's_bonds_changed": "none", "neighbours_Å": "none (the nearest is O at 2.82)", "guest's_Bader_charge_e": 0.89, "cell's_moment_μB": 0, "lowest_empty_level": {"over_the_film's_valence_edge_eV": 4.94, "share_on_the_guest": 0.56}, "film's_strain_energy_eV": 0.24, "atoms_within_3.6_Å_of_the_guest_xyz": "O 2.31 0.86 -1.36; O -1.56 0.40 -2.39; O 1.71 -1.92 1.62; O -0.67 3.10 0.23; O 1.12 -3.06 -0.54; O -2.72 -2.18 0.25; O -2.08 -2.10 -2.01"}, "highest_top": {"distance_from_the_lowest_site_Å": 2.7, "film's_bonds_changed_since_then": "none", "neighbours_Å": "O 2.62, O 2.68, O 2.70", "guest's_Bader_charge_e": 0.85, "cell's_moment_μB": 0, "lowest_empty_level": {"over_the_film's_valence_edge_eV": 4.78, "share_on_the_guest": 0.6}, "film's_strain_energy_eV": 0.78, "atoms_within_3.6_Å_of_the_guest_xyz": "O 1.26 -1.77 -1.48; O -0.20 1.46 2.23; O -2.37 1.03 0.80; O 1.13 0.29 -2.63; O -2.27 0.47 -1.71; B 0.88 -1.05 -2.59; O 1.91 -0.09 2.38; O 2.17 -2.22 0.92; Si -1.82 1.51 2.25; Si -2.79 1.59 -0.67; Si 2.61 -1.98 -0.59; Si 1.30 1.34 2.85"}, "hops": [{"top_eV": 1.4, "neighbours_at_the_top_Å": "O 2.62, O 2.68, O 2.70", "next_site_eV": 0.89, "neighbours_there_Å": "none (the nearest is O at 2.72)", "guest_moves_Å": 4.2, "film's_largest_move_Å": 0.4}, {"top_eV": 1.35, "neighbours_at_the_top_Å": "O 2.65, O 2.69", "next_site_eV": 0.01, "neighbours_there_Å": "none (the nearest is O at 2.81)", "guest_moves_Å": 5.9, "film's_largest_move_Å": 0.4, "lesser_sites_passed": 1}, {"top_eV": 0.39, "neighbours_at_the_top_Å": "none (the nearest is O at 2.78)", "next_site_eV": 0.22, "neighbours_there_Å": "none (the nearest is O at 2.74)", "guest_moves_Å": 4.0, "film's_largest_move_Å": 0.1}, {"top_eV": 0.59, "top_is": "the highest point of a pull or a band, as no saddle converged", "neighbours_at_the_top_Å": "none (the nearest is O at 2.84)", "next_site_eV": 0.55, "neighbours_there_Å": "none (the nearest is O at 2.77)", "guest_moves_Å": 5.7, "film's_largest_move_Å": 0.2, "lesser_sites_passed": 2}], "film's_bonds_changed_at_the_end": "none", "lasting_change_in_the_film_eV": 0.0}}}, "run_times": ["further relaxations at one charge, in r²SCAN at the searches' cutoff, in our DFT code, 2 runs (111 atoms): 73 to 85 s each on one H100.", "a stretch of the search for hops, in r²SCAN at the searches' cutoff, in our DFT code, 2 runs (111 atoms): 340 to 407 s each on one H100.", "single points in r²SCAN, with the search for lower states, in our DFT code, 6 runs (110 to 111 atoms): 129 to 404 s each on 8 vCPUs (AMD EPYC 9755).", "single points in r²SCAN, then r²SCAN+rVV10, then PBEsol, with the search for lower states, in our DFT code, 6 runs (111 atoms): 87 to 109 s each on 8 vCPUs (AMD EPYC 9755).", "single points in HSE06, then DD-PBE0, with the search for lower states, in our DFT code, 6 runs (111 atoms): 15 to 16 s each on one H100.", "relaxations of the film with the guest taken out, in r²SCAN at the searches' cutoff, in our DFT code, 2 runs (110 atoms): 272 to 306 s each on 4 vCPUs (AMD EPYC 9755)."]}